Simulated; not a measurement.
{"formula": "Fr2FeS2", "space_group": "Ibam", "property": "magnetic ordering temperature, exchange couplings and magnons", "method": {"name": "r²SCAN+rVV10 fit to collinear orders' energies, with a classical Monte Carlo", "program": "The DFT code and UppASD 6.0.2", "known_error": "On insulators in our tests, it came within a quarter of the measured ordering temperature for 8 of 17, and was mostly too high."}, "notes": ["These values belong to the calculated collinear order, which may well not be the real one, and another order would have others.", "The couplings are from the energies of collinear orders, with the relaxed crystal held. 12 runs were made, in cells of up to 20 atoms. The k-meshes have 30 to 72 points.", "The Curie–Weiss temperature is much rougher than an ordering temperature, and can have the wrong sign where couplings compete.", "A coupling's neighbours are the number of such pairs that an atom of its first site has, on average.", "With the same couplings, quantum spins S would have mean-field and Curie–Weiss temperatures (S + 1)/S times as large as these classical ones.", "For Cr, Mn, Fe and Ni, r²SCAN's couplings are about 1.2 to 2.2 times too strong (judging by Alaei et al., arXiv:2504.15764). Classical spins order too low, which partly hides that in the temperature.", "The values leave out spin–orbit coupling.", "The remaining notes are on the crystal's structure and ground state.", "Nearly all the compounds of Fr from which the hull is built are copies of like elements' compounds, so a missing competing phase is likelier than usual.", "r²SCAN's large moments can open a gap in a chalcogenide or pnictide of Fe, Co or Ni that is really a metal, as FeSe is, though a real gap may also be over twice as wide.", "r²SCAN+rVV10 can choose the wrong magnetic order, or give one to a crystal that really has none.", "r²SCAN puts the magnetic metals Cr, Fe and Co too low in energy beside many of their compounds, so this crystal's energy above the hull may be too high."], "caution": "Some of these results are doubtful; see the notes after them.", "structure": {"cell": {"a": 7.419, "b": 14.098, "c": 6.217}, "sites": [["Fr", "8j", 0.1659, 0.3476, 0], ["Fe", "4a", 0, 0, 0.25], ["S", "8j", 0.1682, 0.0896, 0]], "relaxed_in": "r²SCAN+rVV10", "starting_structure": "a guess, made by putting other elements into another crystal's structure, with its cell estimated from like compounds, by learned potentials and a fit to DFT's volumes"}, "values": {"curie_temperature_K": null, "mean_field_temperature_K": 1070, "curie_weiss_temperature_K": 1070, "model_keeps_the_order": true, "magnon_bandwidth_meV": 212, "mean_spins_with_what_they_induce_μB": {"Fe": 4.0}, "chief_couplings": [{"pair": "Fe–Fe", "distance_Å": 3.11, "neighbours": 2, "J_meV": 104.6}, {"pair": "Fe–Fe", "distance_Å": 6.22, "neighbours": 2, "J_meV": 33.4}]}, "ground_state": {"method": "r²SCAN+rVV10", "program": "dft", "energy_above_hull_meV_per_atom": 24, "magnetic_order": "ferromagnetic", "kind_of_order_is_decided_in_this_method": false}, "notes_on_the_results": {"notes": ["They are fitted to E = −Σ J e·e over pairs of unit vectors, so a positive J favours parallel spins. There are 4 couplings, out to 8.0 Å, which take in those of longer bonds. Of the couplings, 2 are too small to tell from none, and taken as none. The fit misses the energies by 0.28 meV per spin, where those energies span 210 meV per spin.", "All of one atom's couplings add up to: Fe +276 meV.", "In the model this order is stable against every small turn, so no spiral, canting or other order lies lower.", "In a classical Monte Carlo (UppASD) it orders at 39 K, against 1070 K in mean field. Its couplings of over a twentieth of the strongest join the spins only into chains. The Monte Carlo's figure then rests on what little holds the order together, and on the shape of the sample that was simulated, so it isn't given as a value. Whether and where the real crystal orders would also depend on quantum fluctuations and on the anisotropy, which is left out.", "The magnons are from linear spin-wave theory without anisotropy, and some spins twist almost freely, at least in one direction, so no stiffness is given for the long waves.", "The remaining notes are on the crystal's structure and ground state.", "The magnetic order is undecided, since the lowest states are too close to rank with confidence.", "The gap depends on the order: in r²SCAN+rVV10 and on the same k-points, another state, with opposed spins and no net moment, has a gap that is 0.09 eV wider."]}, "run_times": {"this_property": ["r²SCAN+rVV10 single point, 2 runs (10 atoms, 72 k-points, spin-polarised): 1.9 to 3.6 min each on 4 vCPUs (Intel Xeon).", "r²SCAN+rVV10 single point, 10 runs (20 atoms, spin-polarised): from 51 s (36 k-points) to 1.9 min (30 k-points) on 16 vCPUs (Intel Xeon), summing to 13 min.", "UppASD, classical Heisenberg Monte Carlo temperature scan with the model's ground state and spin waves (2 spins and 4 couplings per cell, supercells of some thousands of spins): 13 s on 16 vCPUs (Intel Xeon).", "Together these used 3.9 vCPU-hours."]}}